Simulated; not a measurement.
{"formula": "KPdSb2", "space_group": "R3m", "property": "relaxed structure and formation energy", "method": {"name": "r²SCAN+rVV10", "program": "dft"}, "notes": ["A learned potential took the relaxation's first steps, and DFT finished it. No distortion of lower symmetry was looked for, except any that an order of spins or orbitals brings, so the crystal may be unstable against one.", "The values with spin–orbit coupling rest on a further run, with no atom moved. All the others leave it out.", "The hull is built from a list of measured and predicted phases of these elements, in the same method. Most of those were relaxed by a learned potential and then loosely by DFT, which in a few left the potential's cell as it was.", "In our tests the cohesive energies of 22 transition metals missed by 0.4 eV per atom on average, and a compound carries its elements' errors in proportion.", "The states at the Fermi level are averaged over about 0.1 eV.", "A label such as Sb1 counts that element's sites, in the structure's order.", "The formation energy is relative to bcc K, fcc Pd (ferromagnetic in r²SCAN+rVV10, unlike the real metal; the moments lower that metal by about 10 meV per Pd atom) and rhombohedral Sb.", "Our list of phases has no other structure of this formula, so none was compared."], "values": {"formation_energy_eV_per_atom": -0.449, "energy_above_hull_meV_per_atom": 51, "cohesive_energy_eV_per_atom": 3.19, "band_gap_eV": 0.0, "states_at_fermi_level_per_eV_per_atom": 0.27, "unenhanced_sommerfeld_coefficient_mJ_per_K2_per_mol_of_atoms": 0.64, "density_g_per_cm3": 5.64, "volume_Å3_per_atom": 28.61, "magnetic_order": "none", "formation_energy_with_spin_orbit_eV_per_atom": -0.45, "band_gap_with_spin_orbit_eV": 0.0, "states_at_fermi_level_with_spin_orbit_per_eV_per_atom": 0.28, "dimensions_of_bonding": 3, "is_polar": true, "nearest_neighbours_Å": {"Pd–Sb": 2.69, "K–Sb": 3.48}, "neighbours": {"K": "6 Sb (3 at 3.48 and 3 at 3.58 Å), 1 Pd at 3.74 Å and 6 K at 4.25 Å", "Pd": "6 Sb (3 at 2.69 and 3 at 2.71 Å) and 1 K at 3.74 Å", "Sb1": "3 Pd at 2.69 Å, 3 Sb at 3.32 Å and 3 K at 3.48 Å", "Sb2": "3 Pd at 2.71 Å, 3 Sb at 3.32 Å and 3 K at 3.58 Å"}, "lowest_mixture_of_other_formulas": [{"formula": "KSb", "space_group": "P2_1/c", "share_of_atoms": 0.5, "formation_energy_eV_per_atom": -0.567, "structure_is_from": "the Materials Project"}, {"formula": "PdSb", "space_group": "P6_3/mmc", "share_of_atoms": 0.5, "formation_energy_eV_per_atom": -0.434, "structure_is_from": "the Materials Project"}], "energy_above_that_mixture_meV_per_atom": 51}, "structure": {"cell": {"a": 4.252, "c": 21.926}, "sites": [["K", "3a", 0, 0, 0], ["Pd", "3a", 0, 0, 0.1707], ["Sb", "3a", 0, 0, 0.554], ["Sb", "3a", 0, 0, 0.7854]], "relaxed_in": "r²SCAN+rVV10", "before_relaxation": {"source": "a calculated one from the Alexandria database", "space_group": "R3m", "cell": {"a": 4.333, "c": 22.115}, "sites": [["K", "3a", 0, 0, 0], ["Pd", "3a", 0, 0, 0.1707], ["Sb", "3a", 0, 0, 0.5526], ["Sb", "3a", 0, 0, 0.7868]]}}, "notes_on_the_results": {"notes": ["The relaxed crystal is itself among the listed phases, one from Alexandria.", "No moments survive from a start with parallel spins."], "on_the_method": {"known_error": "On compounds with a large volume per atom in our tests, it missed measured formation enthalpies by 0.06 eV per atom and volumes by 1.7% on average. Its competing phases and elements may have used any of our builds. Put on one zero, their energies agreed within 0.13 meV per atom in nine of ten, but about one magnetic run in fifty ended in another state."}}, "run_times": {"relaxation_and_ground_state": ["The learned potential PET-MAD, first guess at the structure, which DFT may not use (4 atoms): 16 s on 4 vCPUs (AMD EPYC).", "r²SCAN+rVV10 single point, 3 runs (4 atoms): from 5 s (108 k-points, spin-polarised) to 11 s (256 k-points, spin-polarised, light settings) on 4 vCPUs, summing to 21 s.", "r²SCAN+rVV10 relaxation, 2 runs (4 atoms): 11 s (392 k-points, 6 steps) and 2.0 min (2,048 k-points, 5 steps) on 4 vCPUs.", "r²SCAN+rVV10 single point with band energies (4 atoms, 400 k-points, bands at 213 k-points): 3 s on one H100 GPU.", "r²SCAN+rVV10 single point with density of states (4 atoms, 1,323 k-points): 19 s on 4 vCPUs (Intel Xeon 6975P-C).", "r²SCAN+rVV10+SOC single point with density of states (4 atoms, 1,323 k-points): 23 s on 16 vCPUs (Intel Xeon).", "Together these used 19 vCPU-minutes and 3 s of an H100."]}}